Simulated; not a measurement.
{"formula": "BaCu2Te2", "space_group": "I4/mmm", "property": "band gap", "method": {"name": "HSE06, without phonons or spin–orbit coupling, but for the values that name the coupling", "program": "dft", "known_error": "In our tests on 80 compounds of Cu or Ag, HSE06 missed the measured gap by 0.35 eV on average, and was usually too narrow."}, "notes": ["The change that spin–orbit coupling makes to the gap is from HSE06 made self-consistent with it.", "The remaining notes are on the crystal's structure and ground state.", "The ground state's two gaps alone don't show whether spin–orbit coupling has inverted the bands."], "caution": "The crystal's structure or ground state is in some doubt; see the notes after the results.", "values": {"band_gap_eV": 0.76, "gap_type": "direct", "valence_top_at": "Γ", "conduction_bottom_at": "Γ", "least_direct_gap_eV": 0.76, "band_gap_with_spin_orbit_eV": 0.58, "least_direct_gap_with_spin_orbit_eV": 0.58}, "structure": {"cell": {"a": 4.248, "c": 14.054}, "sites": [["Ba", "2a", 0, 0, 0], ["Cu", "4d", 0, 0.5, 0.25], ["Te", "4e", 0, 0, 0.3623]], "relaxed_in": "r²SCAN+rVV10", "starting_structure": "a calculated one from the Open Quantum Materials Database"}, "ground_state": {"method": "r²SCAN+rVV10", "program": "dft", "energy_above_hull_meV_per_atom": 66, "band_gap_eV": 0.34, "band_gap_with_spin_orbit_eV": 0.19, "magnetic_order": "none"}, "notes_on_the_results": {"notes": ["The remaining notes are on the crystal's structure and ground state.", "Another structure of this formula, one from the Materials Project in space group Pnma, lies 49 meV per atom below the crystal."]}, "run_times": {"this_property": ["HSE06 single point with band energies (5 atoms, 147 k-points, bands at 5 k-points): 18 s on 16 vCPUs (AMD EPYC).", "HSE06 single point (5 atoms, 147 k-points): 12 s on 16 vCPUs (AMD EPYC).", "HSE06+SOC single point (5 atoms, 147 k-points): 76 s on 16 vCPUs (AMD EPYC).", "HSE06+SOC single point with band energies (5 atoms, 147 k-points, bands at 3 k-points): 96 s on 16 vCPUs (AMD EPYC).", "Together these used 54 vCPU-minutes."]}}